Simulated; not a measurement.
{"material": "amorphous SiO₂/largely crystalline HfO₂ with an oxide layer of 50% Ta and 50% Zr, at 10.9×10¹⁴ cations/cm²", "family": "thinner and thicker dipole layers between amorphous silica and largely crystalline hafnia", "design": {"dopant": "Ta", "codopant": "Zr", "share": 50, "cations": 12}, "added_cations_1e14_per_cm2": {"Ta": 5.44, "Zr": 5.44}, "method": "Learned potentials made this structure. NEP89 quenched the two films, and PET-MAD relaxed them, and then, with every mass set to 25 u, melted the middle of the stack at 5000 K, held it at 3200 K for 4.5 ps, cooled it to 1400 K in 9 ps and then to 100 K, and relaxed it. r²SCAN at 500 eV (PAW, Γ point, dipole correction) then relaxed it for up to 12 steps, towards 0.12 eV/Å. Atoms tagged 0 stayed where the potentials put them, and those tagged 2 moved as one body. The undoped stacks' and crystalline oxides' values were calculated beforehand in the DFT code, with the same PAW files. A threshold shift is the vacuum step of a blank, which is the same stack with a layer of HfO₂, less this stack's. The blank's layer has as many cations as this one. What HSE06 adds to the blank is taken from a blank with eight. No cell was tested for whether bonds still join the silica to the hafnia.", "check_against_measurements": "At this dose the method failed its check. With La, Al and Y, mean shifts from the blank were 0.37 V off, where predicting no shift gives 0.29, though the three came out in the measured order. From the stack with no layer, which wasn't the check's zero, they were 0.20 V off. The measured values were interpolated or scaled from other doses, and the other elements and quantities are unchecked at this one. Measured with Ta alone, in other stacks: about +0.1 V from a cap of unknown dose (Sato et al., VLSI Symposium 2008). No measured shift was compared for Zr.", "limits": "There is no silicon channel, gate metal or fixed charge, and the layer was put at the interface by hand. The potentials have no explicit long-range electrostatics. PET-MAD's energies favour large dipoles more than r²SCAN's do, so it probably exaggerates differences between layers. The slab's free faces can set its gap. The melt's height is fixed by an assumed volume for each oxide, which the added thickness mostly repeats.", "note": "This is one small glass. Its step scatters from glass to glass by 0.6 to 1.2 V, depending on the layer, so only the mean of many is a prediction. A state's shares are as the DFT code divides it among the atoms, and another division would give other shares.", "zero_of_the_shifts": "The blank only adds HfO₂ to HfO₂, which should shift nothing, yet its vacuum step lies 0.41 ± 0.05 V from that of the stack with no layer, for an unknown cause. So the zero of these shifts is unsure by about that much, and those from the blank were mostly more negative than the measured ones. This layer's mean shift is negative from the blank and positive from the stack with no layer, so the calculation doesn't show which way it moves a threshold.", "threshold_shift_of_all_cells_V": {"mean": -0.177, "standard_error": 0.065, "cells": 128, "mean_from_the_stack_with_no_layer": 0.232}, "r2SCAN": {"vacuum_step_hafnia_less_silica_eV": -1.74, "slab_gap_eV": 3.539, "highest_filled_state_shares": {"Si": 0.03, "O": 0.95, "Hf": 0.0, "Ta": 0.0, "Zr": 0.01}, "lowest_empty_state_shares": {"Si": 0.01, "O": 0.35, "Hf": 0.0, "Ta": 0.57, "Zr": 0.06}, "threshold_shift_V": -0.189, "largest_force_left_eV_per_angstrom": 0.205, "dopants": {"Ta": {"effective_coordination_number": 4.77, "oxygen_bond_angstrom": 1.918, "share_of_its_oxygens_on_Si": 0.25, "share_of_its_oxygens_on_Hf": 0.43}, "Zr": {"effective_coordination_number": 5.12, "oxygen_bond_angstrom": 2.073, "share_of_its_oxygens_on_Si": 0.41, "share_of_its_oxygens_on_Hf": 0.28}}, "Si_O_Si_bridges": 37, "oxygens_on_one_Si": 22, "O_O_bonds": 0}, "structure_from_the_learned_potentials": {"cell_angstrom": [10.5, 10.5, 31.0], "elements": "Si Si O O Si O O Si O Si Si Si O O O O Si Si O O O O Si O O O O O Si O Si O O O O O Si O Si O Si O O O O O O O O O Si O Si Si Si Si O Si O O O O O Si Si O O O O O O Si O Hf O Hf O O O O O O O O O Hf O Hf Hf O O O O O O Hf Hf O Hf Hf O O O O O O Hf Hf O Hf Hf Hf O O Hf O Hf O O Hf O Hf O O Hf Hf O Hf O O O O O O Hf O O O O Hf O Hf O O O O O O Ta O O O O Zr Zr O Ta O O O O Ta O Ta Zr O O O Zr O O O O O Ta O O O O O Zr Ta Zr", "tags": "011000010001101000101101010110100101011010111000000101110001111011010101222121111121211212211212111121122221112122212222222212112221112211221111111111111111111111111111111111111111111", "positions_angstrom": [[4.136, 7.156, 6.336], [5.048, 7.808, 17.265], [7.662, 3.199, 11.169], [8.192, 3.64, 8.654], [0.783, 10.255, 5.988], [3.46, 0.611, 9.02], [5.888, 6.121, 8.554], [4.419, 6.284, 14.493], [10.328, 5.417, 7.932], [1.398, 2.364, 6.481], [1.23, 7.497, 5.907], [6.461, 3.782, 12.086], [5.139, 10.069, 10.948], [1.045, 3.868, 6.057], [2.79, 3.254, 10.289], [9.166, 0.664, 8.853], [3.33, 0.616, 7.412], [4.938, 7.411, 8.951], [7.162, 4.636, 13.269], [4.761, 0.127, 6.873], [0.256, 6.358, 13.779], [7.429, 9.681, 12.717], [5.347, 4.935, 7.532], [3.221, 1.124, 11.624], [4.253, 4.158, 8.441], [8.093, 7.297, 14.172], [7.31, 9.97, 7.089], [8.768, 5.436, 10.574], [8.532, 7.033, 10.465], [4.71, 5.647, 6.216], [8.677, 3.881, 10.142], [0.608, 2.029, 7.862], [0.932, 1.259, 5.352], [1.005, 1.161, 10.371], [3.703, 7.352, 7.894], [5.254, 4.371, 11.117], [5.804, 9.42, 7.157], [5.156, 2.109, 10.024], [1.854, 2.517, 16.222], [8.168, 1.87, 6.707], [10.418, 1.683, 9.291], [9.794, 10.191, 6.584], [5.229, 10.02, 13.749], [2.799, 6.348, 14.323], [2.49, 5.446, 11.883], [0.265, 6.257, 5.463], [1.03, 7.616, 7.536], [5.348, 8.243, 6.089], [2.071, 10.156, 7.006], [5.714, 8.797, 8.661], [7.937, 3.423, 7.08], [10.046, 3.05, 10.118], [8.584, 0.428, 7.331], [2.007, 2.161, 11.249], [4.354, 3.537, 9.973], [2.506, 6.832, 11.083], [6.418, 3.913, 6.904], [10.377, 4.962, 6.37], [2.784, 7.264, 5.479], [4.127, 7.316, 10.435], [2.205, 8.015, 12.152], [1.358, 6.725, 9.902], [9.314, 6.019, 16.519], [0.256, 6.779, 8.701], [4.264, 0.795, 10.411], [7.029, 7.526, 10.828], [2.973, 2.084, 6.783], [9.335, 7.477, 9.126], [0.846, 8.879, 5.136], [2.053, 3.798, 15.261], [8.918, 4.305, 6.126], [9.155, 10.287, 17.842], [3.507, 0.268, 25.8], [10.127, 7.265, 24.336], [5.993, 2.016, 24.036], [8.777, 5.334, 21.734], [5.991, 5.515, 24.043], [9.672, 2.207, 19.995], [1.349, 2.828, 17.733], [7.309, 3.846, 21.911], [3.902, 7.25, 18.305], [7.368, 0.378, 21.916], [0.742, 9.014, 24.044], [5.9, 2.335, 12.714], [0.74, 5.516, 24.049], [0.098, 7.364, 17.357], [6.397, 7.355, 18.108], [2.214, 2.016, 25.428], [6.098, 0.171, 20.376], [8.756, 3.764, 25.804], [8.716, 2.021, 23.84], [4.859, 7.395, 22.067], [9.892, 0.48, 22.153], [3.469, 2.023, 23.844], [4.142, 4.274, 17.291], [10.127, 3.766, 24.333], [3.414, 1.887, 21.608], [4.721, 1.836, 20.088], [5.797, 3.764, 20.496], [8.5, 2.152, 21.765], [5.992, 9.015, 24.041], [1.915, 7.655, 21.553], [9.822, 3.677, 22.262], [3.468, 9.014, 23.847], [3.505, 3.765, 25.802], [8.714, 5.515, 23.848], [2.213, 5.514, 25.433], [3.479, 8.919, 21.734], [6.637, 3.796, 18.252], [8.606, 9.213, 21.813], [2.213, 9.014, 25.431], [8.195, 2.461, 18.408], [8.756, 0.268, 25.794], [8.754, 7.265, 25.806], [7.462, 9.014, 25.429], [1.298, 7.911, 18.928], [10.13, 0.266, 24.327], [6.314, 3.764, 25.854], [3.464, 5.515, 23.846], [7.464, 2.016, 25.424], [3.504, 7.265, 25.801], [4.88, 0.266, 24.33], [6.317, 0.267, 25.854], [1.064, 3.764, 25.86], [0.735, 3.804, 19.369], [7.462, 5.514, 25.431], [4.702, 0.229, 22.162], [7.943, 5.765, 18.104], [1.067, 0.266, 25.854], [1.064, 7.268, 25.864], [6.314, 7.266, 25.856], [0.053, 5.433, 20.619], [7.112, 8.654, 20.685], [1.645, 2.35, 20.659], [4.876, 3.765, 24.329], [8.716, 9.012, 23.846], [7.13, 2.14, 20.127], [9.482, 7.266, 22.134], [0.742, 2.017, 24.041], [4.877, 7.263, 24.33], [10.129, 9.128, 20.555], [5.689, 7.247, 20.198], [4.863, 5.412, 19.767], [4.595, 3.517, 22.083], [5.094, 7.1, 13.263], [8.884, 1.156, 16.883], [1.295, 7.837, 15.913], [7.99, 3.254, 15.997], [0.433, 7.356, 20.443], [9.448, 7.767, 11.612], [9.245, 4.161, 18.518], [1.376, 2.925, 12.5], [5.844, 1.529, 15.334], [8.47, 5.358, 14.76], [1.475, 4.687, 13.552], [7.316, 5.782, 20.282], [6.504, 0.907, 13.696], [2.294, 0.014, 21.27], [9.274, 8.922, 17.044], [2.79, 9.373, 14.539], [8.421, 1.133, 13.979], [9.368, 2.21, 15.174], [4.83, 4.727, 14.649], [1.571, 7.957, 14.073], [5.654, 8.48, 11.996], [9.871, 3.837, 14.304], [6.92, 5.469, 16.189], [0.614, 1.662, 15.512], [5.773, 3.839, 16.165], [7.868, 0.15, 18.844], [0.094, 0.144, 18.514], [4.703, 9.138, 20.07], [2.56, 4.525, 19.895], [9.329, 6.955, 18.994], [8.917, 8.569, 13.175], [3.134, 1.513, 16.19], [10.493, 9.207, 13.857], [1.394, 5.544, 17.888], [4.797, 7.099, 15.848], [4.914, 9.399, 16.993], [0.562, 0.58, 20.381], [3.213, 5.421, 18.421], [4.085, 10.435, 15.51]]}, "structure_after_r2SCAN": {"cell_angstrom": [10.5, 10.5, 31.0], "elements": "Si Si O O Si O O Si O Si Si Si O O O O Si Si O O O O Si O O O O O Si O Si O O O O O Si O Si O Si O O O O O O O O O Si O Si Si Si Si O Si O O O O O Si Si O O O O O O Si O Hf O Hf O O O O O O O O O Hf O Hf Hf O O O O O O Hf Hf O Hf Hf O O O O O O Hf Hf O Hf Hf Hf O O Hf O Hf O O Hf O Hf O O Hf Hf O Hf O O O O O O Hf O O O O Hf O Hf O O O O O O Ta O O O O Zr Zr O Ta O O O O Ta O Ta Zr O O O Zr O O O O O Ta O O O O O Zr Ta Zr", "tags": "011000010001101000101101010110100101011010111000000101110001111011010101222121111121211212211212111121122221112122212222222212112221112211221111111111111111111111111111111111111111111", "positions_angstrom": [[4.136, 7.156, 6.336], [4.966, 7.735, 17.113], [7.653, 3.132, 11.119], [8.192, 3.64, 8.654], [0.783, 10.255, 5.988], [3.46, 0.611, 9.02], [5.888, 6.121, 8.554], [4.374, 6.165, 14.377], [10.328, 5.417, 7.932], [1.398, 2.364, 6.481], [1.23, 7.497, 5.907], [6.402, 3.618, 12.019], [5.189, 10.059, 10.986], [1.045, 3.868, 6.057], [2.767, 3.208, 10.242], [9.166, 0.664, 8.853], [3.33, 0.616, 7.412], [4.938, 7.411, 8.951], [7.019, 4.47, 13.232], [4.761, 0.127, 6.873], [0.223, 6.603, 13.606], [7.522, 9.395, 12.854], [5.347, 4.935, 7.532], [3.229, 1.117, 11.616], [4.253, 4.158, 8.441], [8.0, 7.029, 14.172], [7.31, 9.97, 7.089], [8.768, 5.409, 10.591], [8.509, 7.003, 10.415], [4.71, 5.647, 6.216], [8.68, 3.861, 10.137], [0.608, 2.029, 7.862], [0.932, 1.259, 5.352], [0.992, 1.134, 10.377], [3.703, 7.352, 7.894], [5.203, 4.282, 11.112], [5.804, 9.42, 7.157], [5.16, 2.071, 9.982], [1.858, 2.562, 16.019], [8.168, 1.87, 6.707], [10.42, 1.672, 9.29], [9.794, 10.191, 6.584], [5.261, 9.867, 13.731], [2.765, 6.329, 14.193], [2.442, 5.458, 11.793], [0.265, 6.257, 5.463], [1.03, 7.616, 7.536], [5.348, 8.243, 6.089], [2.071, 10.156, 7.006], [5.714, 8.797, 8.661], [7.937, 3.423, 7.08], [10.057, 3.048, 10.111], [8.584, 0.428, 7.331], [2.0, 2.139, 11.234], [4.329, 3.484, 9.937], [2.52, 6.873, 11.049], [6.418, 3.913, 6.904], [10.377, 4.962, 6.37], [2.784, 7.264, 5.479], [4.125, 7.311, 10.418], [2.29, 8.062, 12.13], [1.34, 6.793, 9.904], [9.195, 5.956, 16.401], [0.256, 6.779, 8.701], [4.279, 0.758, 10.413], [7.0, 7.477, 10.751], [2.973, 2.084, 6.783], [9.3, 7.441, 9.07], [0.846, 8.879, 5.136], [1.949, 3.907, 15.131], [8.918, 4.305, 6.126], [9.385, 10.214, 17.524], [3.204, 0.094, 25.619], [9.823, 7.092, 24.155], [5.69, 1.843, 23.855], [8.515, 5.169, 21.538], [5.687, 5.342, 23.862], [9.469, 2.045, 19.792], [1.224, 2.736, 17.516], [7.047, 3.679, 21.476], [3.873, 7.124, 18.189], [7.11, 0.187, 21.886], [0.438, 8.84, 23.863], [5.914, 2.129, 12.614], [0.436, 5.343, 23.869], [0.112, 7.219, 17.132], [6.319, 7.348, 17.957], [1.91, 1.843, 25.247], [5.715, -0.024, 20.448], [8.452, 3.591, 25.624], [8.413, 1.848, 23.66], [4.598, 7.233, 21.882], [9.619, 0.311, 21.954], [3.166, 1.849, 23.663], [3.885, 4.228, 17.171], [9.823, 3.592, 24.152], [3.074, 1.748, 21.487], [4.362, 1.602, 19.947], [5.456, 3.401, 20.198], [8.24, 1.952, 21.558], [5.688, 8.841, 23.86], [1.636, 7.45, 21.493], [9.524, 3.5, 22.084], [3.164, 8.84, 23.667], [3.201, 3.592, 25.622], [8.41, 5.341, 23.667], [1.909, 5.341, 25.252], [3.16, 8.715, 21.579], [6.16, 3.073, 18.028], [8.384, 9.052, 21.606], [1.909, 8.841, 25.25], [7.982, 2.155, 18.194], [8.452, 0.095, 25.614], [8.45, 7.092, 25.625], [7.158, 8.84, 25.248], [1.311, 7.581, 18.825], [9.826, 0.092, 24.147], [6.011, 3.591, 25.673], [3.161, 5.341, 23.665], [7.16, 1.843, 25.244], [3.201, 7.091, 25.62], [4.576, 0.093, 24.149], [6.013, 0.094, 25.673], [0.761, 3.59, 25.679], [0.506, 3.662, 19.142], [7.158, 5.341, 25.25], [4.415, 0.059, 22.03], [7.866, 5.81, 18.014], [0.763, 0.093, 25.673], [0.76, 7.094, 25.683], [6.01, 7.093, 25.676], [-0.226, 5.278, 20.398], [6.824, 8.609, 20.494], [1.397, 2.232, 20.461], [4.572, 3.592, 24.148], [8.412, 8.838, 23.665], [6.876, 1.73, 19.95], [9.218, 7.109, 21.947], [0.438, 1.844, 23.86], [4.573, 7.09, 24.149], [9.976, 8.971, 20.374], [5.451, 7.096, 20.011], [4.747, 5.195, 19.587], [4.332, 3.314, 21.882], [5.105, 6.938, 13.151], [9.102, 1.133, 16.658], [1.511, 7.765, 15.893], [7.933, 3.076, 15.778], [0.235, 7.187, 20.264], [9.424, 7.75, 11.538], [8.852, 4.011, 18.413], [1.363, 2.95, 12.459], [5.91, 1.36, 15.221], [8.166, 5.104, 14.808], [1.37, 4.766, 13.423], [7.229, 5.885, 20.074], [6.593, 0.719, 13.58], [2.008, -0.12, 21.21], [9.447, 8.873, 16.674], [2.725, 9.578, 14.442], [8.484, 1.111, 13.761], [9.436, 2.172, 14.956], [4.726, 4.601, 14.585], [1.633, 8.055, 14.033], [5.693, 8.407, 12.004], [9.807, 3.903, 14.199], [6.73, 5.149, 16.329], [0.731, 1.65, 15.209], [5.487, 3.522, 16.109], [8.134, 0.025, 18.534], [0.308, -0.038, 18.281], [4.372, 8.968, 19.944], [2.317, 4.435, 19.73], [9.284, 7.011, 18.758], [9.053, 8.232, 13.27], [3.301, 1.756, 15.993], [10.514, 9.192, 13.901], [1.17, 5.349, 17.662], [4.788, 7.016, 15.702], [4.775, 9.328, 16.874], [0.348, 0.424, 20.188], [2.979, 5.368, 18.28], [4.108, 10.486, 15.409]]}, "run_times": ["melt and quench of 2 cells with the learned potential PET-MAD, 64 runs (183 atoms): 2,191 to 5,471 s each on 4 vCPUs (AMD EPYC, Intel Xeon).", "r²SCAN relaxation, 128 runs (183 atoms): 156 to 1,100 s each on 16 vCPUs (AMD EPYC, Intel Xeon).", "HSE06 single point, 4 runs (183 atoms): 549 to 808 s each on 16 vCPUs (AMD EPYC)."]}